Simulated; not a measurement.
{"formula": "Nb5Cu4Si4", "space_group": "I4/m", "property": "electron–phonon coupling and superconductivity", "method": {"name": "Harmonic phonons and their coupling to the electrons by linear response in r²SCAN, without spin–orbit coupling, and then the isotropic Eliashberg equations, with an assumed μ* of 0.13, the conventional value (arXiv:cond-mat/9604124), which we take at the phonons' root mean square energy", "program": "dft", "known_error": "In our tests on 39 superconductors it gave 0.3 to 5.5 times the measured transition temperature, and typically 1.3 times, on 20 its λ was typically 1.5 times the value inferred from experiment, and a few metals that hardly superconduct, or don't, got transitions of up to 12 K."}, "notes": ["The mesh of phonons stands for a supercell 18 Å wide. The electrons' smearing of 0.4 eV, with which the phonons were calculated, can hide a weak charge-density wave. For the sums over the Fermi surface, the phonons and their coupling were interpolated onto a much denser mesh.", "A transition temperature of zero means that none was found down to 0.1 K."], "values": {"electron_phonon_coupling_lambda": 0.2, "lambda_by_the_element_that_moves": {"Nb": 0.09, "Cu": 0.07, "Si": 0.04}, "three_lowest_branches_share_of_lambda_percent": 9, "most_strongly_coupled_share_of_the_zone_that_gives_half_of_lambda_percent": 36, "superconducting_temperature_K": 0.0, "superconducting_temperature_at_other_mu_star_K": {"0.10": 0, "0.16": 0}, "superconducting_temperature_anisotropic_K": 0.0, "sommerfeld_coefficient_with_phonon_enhancement_mJ_per_K2_per_mol_of_formula_units": 9.9, "states_of_both_spins_at_fermi_level_per_eV_per_atom": 0.27, "plasma_energy_eV": 2.5, "root_mean_square_fermi_speed_1e6_m_per_s": 0.36, "coupling_weighted_logarithmic_mean_phonon_energy_meV": 23, "coupling_weighted_root_mean_square_phonon_energy_meV": 28, "lambda_times_mean_square_phonon_energy_meV2": 160, "phonon_energy_below_which_half_of_lambda_lies_meV": 22, "highest_phonon_energy_meV": 53}, "structure": {"cell": {"a": 10.178, "c": 3.592}, "sites": [["Nb", "2a", 0, 0, 0], ["Nb", "8h", 0.3042, 0.3703, 0], ["Cu", "8h", 0.1035, 0.581, 0], ["Si", "8h", 0.0586, 0.2536, 0]], "relaxed_in": "r²SCAN", "starting_structure": "a measured one from the Crystallography Open Database"}, "ground_state": {"method": "r²SCAN", "program": "dft", "energy_above_hull_meV_per_atom": 0, "magnetic_order": "none"}, "notes_on_the_results": {"notes": ["With an eighth of the points on the mesh for the Fermi surface, λ comes out within 1%. The full mesh's density of states is within 3% of the converged one. The phonons' own mesh wasn't refined."]}, "run_times": {"this_property": ["r²SCAN single point (13 atoms, 81 k-points): 6 s on 4 vCPUs (AMD EPYC).", "r²SCAN single point (13 atoms, 648 k-points): 9 s on 16 vCPUs (Intel Xeon).", "r²SCAN relaxation (13 atoms, 324 k-points, 2 steps): 12 s on 16 vCPUs (Intel Xeon).", "r²SCAN DFPT electron–phonon coupling with its ground state, Boltzmann resistivity and Eliashberg equations (13 atoms, 192 k-points, 24-point q-mesh, 3,000-point fine k- and q-mesh): 18 min on 60 vCPUs (AMD EPYC).", "Together these used 18 vCPU-hours."]}}